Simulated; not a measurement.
{"formula": "CaZn2(O2)(PO4)2", "space_group": "C2/c", "property": "phonon spectrum", "method": {"name": "harmonic phonons by finite displacements in r²SCAN", "program": "The DFT code for the forces and phonopy 4.13 for the interpolation, with our own scripts for the force constants and sums", "known_error": "In our tests of r²SCAN on magnetic insulators, mostly with a U, the highest optical frequency at Γ, without any longitudinal shift, was typically 1% from the measured one and at worst 35% (17 crystals), and the entropy, which lacks the spins' part, up to 22% too low (4)."}, "notes": ["The force constants are from frozen waves at 6 distinct wavevectors, on a superlattice that is at least 13 Å across.", "The LO–TO splitting is from Born charges and ε∞ found by perturbation theory with PBEsol, on the crystal as relaxed in PBEsol, so the longitudinal modes and the highest frequency are less sure than the rest.", "The sums over the modes are given whether or not the crystal survives to each temperature, and leave out anharmonicity, thermal expansion and the spins' part.", "An instability between the calculated wavevectors could be missed, as could a weak one to a uniform strain.", "The Debye temperature is that of a Debye spectrum with the same mean frequency, and can lie far from the usual one, which rests on the sound waves.", "The dispersion's lines are in the reciprocal axes of the conventional cell, and run from Γ up to the wave that doubles the primitive cell. A point with * is interpolated, which is least sure for the lowest branches, and can make a real mode imaginary. At ζ = 0 the longitudinal modes have their shift for that direction.", "Wavevectors q are in the reciprocal axes of the conventional cell.", "The remaining notes are on the crystal's structure and ground state.", "Where the moments lie on non-metals, the gap in r²SCAN can be far narrower than a hybrid functional's.", "r²SCAN can choose the wrong magnetic order, or give one to a crystal that really has none."], "values": {"has_imaginary_modes": false, "highest_frequency_cm-1": 1611, "optical_frequencies_at_gamma_cm-1": [52, 61, 63, 66, 68, 74, 83, 83, 86, 90, 97, 98, 103, 112, 113, 115, 129, 130, 132, 134, 142, 145, 150, 151, 156, 158, 159, 177, 180, 187, 189, 212, 224, 229, 245, 252, 260, 266, 270, 278, 279, 289, 296, 305, 314, 333, 335, 345, 347, 411, 414, 420, 436, 515, 517, 519, 530, 536, 544, 546, 549, 578, 587, 588, 591, 635, 638, 654, 658, 928, 931, 934, 944, 984, 987, 991, 1020, 1055, 1068, 1078, 1086, 1124, 1127, 1140, 1171, 1606, 1611], "frequencies_at_zone_boundary_cm-1": {"q = (1, 0, 0)": [29, 46, 47, 61, 61, 68, 70, 71, 76, 81, 83, 84, 85, 86, 90, 100, 112, 114, 120, 122, 130, 132, 135, 147, 148, 152, 153, 153, 167, 168, 171, 176, 184, 194, 204, 219, 240, 250, 258, 263, 266, 271, 278, 279, 307, 308, 313, 314, 332, 336, 347, 349, 412, 420, 429, 431, 515, 516, 517, 526, 537, 543, 548, 552, 582, 590, 592, 594, 636, 637, 652, 660, 928, 930, 933, 961, 982, 985, 992, 1027, 1071, 1074, 1083, 1111, 1132, 1133, 1143, 1170, 1606, 1611], "q = (1/2, 1/2, 0)": [43, 49, 54, 58, 64, 65, 68, 68, 72, 74, 76, 83, 88, 96, 105, 111, 111, 117, 120, 123, 125, 133, 140, 140, 142, 144, 151, 153, 156, 167, 172, 184, 191, 194, 202, 220, 244, 245, 262, 262, 268, 272, 275, 276, 299, 302, 303, 309, 330, 339, 345, 356, 416, 420, 426, 429, 511, 512, 528, 529, 543, 547, 549, 549, 581, 585, 588, 596, 632, 633, 656, 662, 931, 931, 940, 941, 984, 986, 1014, 1016, 1060, 1070, 1070, 1101, 1127, 1150, 1154, 1169, 1606, 1611], "q = (1/2, 1/2, 1/2)": [51, 54, 58, 60, 62, 67, 70, 73, 80, 81, 84, 85, 92, 98, 102, 104, 105, 115, 118, 128, 132, 135, 135, 139, 142, 144, 154, 154, 159, 174, 181, 181, 195, 197, 222, 224, 225, 233, 248, 253, 272, 274, 274, 277, 295, 297, 301, 304, 335, 336, 351, 353, 414, 418, 421, 424, 521, 524, 524, 528, 540, 541, 542, 542, 583, 584, 588, 590, 649, 651, 656, 658, 934, 936, 937, 938, 986, 988, 1001, 1003, 1057, 1071, 1081, 1098, 1137, 1138, 1156, 1159, 1608, 1608], "q = (0, 0, 1/2)": [53, 53, 58, 58, 65, 65, 69, 69, 80, 80, 92, 92, 93, 93, 101, 101, 113, 113, 117, 117, 133, 133, 146, 146, 148, 148, 155, 155, 159, 159, 183, 183, 207, 207, 211, 211, 227, 227, 241, 241, 274, 274, 283, 283, 296, 296, 302, 302, 335, 335, 360, 360, 417, 417, 424, 424, 519, 519, 529, 529, 539, 539, 544, 544, 581, 581, 591, 591, 647, 647, 663, 663, 927, 927, 940, 940, 985, 985, 1013, 1013, 1060, 1060, 1103, 1103, 1136, 1136, 1151, 1151, 1608, 1608], "q = (1, 0, 1/2)": [54, 54, 57, 57, 67, 67, 72, 72, 82, 82, 87, 87, 92, 92, 98, 98, 105, 105, 117, 117, 130, 130, 138, 138, 151, 151, 155, 155, 173, 173, 180, 180, 200, 200, 218, 218, 230, 230, 240, 240, 272, 272, 281, 281, 294, 294, 304, 304, 333, 333, 362, 362, 414, 414, 425, 425, 519, 519, 530, 530, 538, 538, 543, 543, 585, 585, 588, 588, 651, 651, 657, 657, 927, 927, 944, 944, 984, 984, 1010, 1010, 1071, 1071, 1092, 1092, 1136, 1136, 1153, 1153, 1608, 1608]}, "dispersion_cm-1": {"(ζ, 0, 0)": {"ζ = 0": [0, 0, 0, 52, 61, 63, 66, 68, 74, 83, 83, 86, 90, 97, 98, 103, 112, 113, 115, 129, 132, 132, 134, 145, 147, 150, 151, 156, 158, 159, 177, 180, 187, 190, 213, 224, 245, 252, 253, 260, 270, 271, 278, 279, 296, 305, 314, 324, 333, 335, 345, 348, 414, 418, 420, 436, 515, 517, 519, 530, 536, 544, 547, 549, 587, 588, 590, 591, 635, 638, 654, 658, 928, 931, 934, 959, 984, 987, 991, 1023, 1068, 1078, 1086, 1107, 1124, 1138, 1140, 1171, 1606, 1611], "ζ = 1/2*": [19, 29, 50, 51, 62, 64, 66, 68, 74, 79, 83, 83, 89, 91, 96, 100, 113, 117, 120, 122, 130, 133, 133, 146, 148, 149, 153, 154, 159, 164, 177, 182, 182, 198, 205, 221, 243, 250, 256, 262, 269, 272, 278, 279, 303, 306, 311, 320, 333, 335, 347, 348, 413, 419, 423, 435, 515, 517, 518, 527, 537, 544, 548, 550, 584, 590, 591, 593, 636, 638, 653, 659, 928, 930, 934, 960, 983, 986, 991, 1025, 1069, 1076, 1085, 1109, 1126, 1138, 1141, 1171, 1606, 1611], "ζ = 1": [29, 46, 47, 61, 61, 68, 70, 71, 76, 81, 83, 84, 85, 86, 90, 100, 112, 114, 120, 122, 130, 132, 135, 147, 148, 152, 153, 153, 167, 168, 171, 176, 184, 194, 204, 219, 240, 250, 258, 263, 266, 271, 278, 279, 307, 308, 313, 314, 332, 336, 347, 349, 412, 420, 429, 431, 515, 516, 517, 526, 537, 543, 548, 552, 582, 590, 592, 594, 636, 637, 652, 660, 928, 930, 933, 961, 982, 985, 992, 1027, 1071, 1074, 1083, 1111, 1132, 1133, 1143, 1170, 1606, 1611]}, "(0, ζ, 0)": {"ζ = 0": [0, 0, 0, 52, 61, 63, 66, 68, 74, 83, 83, 86, 90, 97, 100, 103, 112, 114, 115, 129, 130, 132, 134, 142, 150, 151, 151, 158, 159, 166, 177, 180, 187, 189, 212, 224, 229, 245, 260, 264, 266, 270, 278, 279, 289, 296, 314, 315, 333, 335, 347, 358, 411, 414, 429, 436, 515, 517, 524, 530, 544, 546, 546, 549, 578, 588, 588, 591, 635, 638, 654, 658, 931, 934, 935, 944, 984, 987, 1016, 1020, 1055, 1078, 1080, 1086, 1127, 1140, 1163, 1171, 1606, 1611], "ζ = 1/2*": [43, 51, 55, 59, 63, 65, 67, 68, 68, 73, 78, 84, 92, 98, 100, 107, 113, 114, 119, 126, 127, 136, 136, 141, 141, 146, 151, 153, 154, 169, 179, 180, 190, 193, 195, 226, 242, 247, 261, 263, 268, 272, 275, 276, 296, 302, 305, 310, 330, 339, 345, 356, 415, 420, 427, 429, 511, 512, 528, 528, 543, 547, 549, 549, 579, 586, 587, 596, 632, 633, 656, 662, 930, 933, 939, 941, 984, 986, 1014, 1017, 1063, 1068, 1070, 1101, 1127, 1150, 1153, 1169, 1606, 1611], "ζ = 1": [29, 46, 47, 61, 61, 68, 70, 71, 76, 81, 83, 84, 85, 86, 90, 100, 112, 114, 120, 122, 130, 132, 135, 147, 148, 152, 153, 153, 167, 168, 171, 176, 184, 194, 204, 219, 240, 250, 258, 263, 266, 271, 278, 279, 307, 308, 313, 314, 332, 336, 347, 349, 412, 420, 429, 431, 515, 516, 517, 526, 537, 543, 548, 552, 582, 590, 592, 594, 636, 637, 652, 660, 928, 930, 933, 961, 982, 985, 992, 1027, 1071, 1074, 1083, 1111, 1132, 1133, 1143, 1170, 1606, 1611]}, "(0, 0, ζ)": {"ζ = 0": [0, 0, 0, 52, 61, 63, 66, 68, 74, 83, 83, 86, 90, 97, 98, 103, 112, 113, 115, 129, 132, 134, 139, 145, 145, 150, 151, 156, 158, 159, 177, 180, 187, 192, 213, 224, 233, 245, 252, 260, 270, 278, 279, 279, 294, 296, 305, 314, 333, 335, 345, 371, 414, 414, 420, 436, 517, 519, 520, 530, 536, 544, 548, 549, 578, 587, 588, 591, 638, 654, 658, 660, 928, 931, 934, 944, 984, 987, 991, 1052, 1055, 1068, 1078, 1086, 1124, 1140, 1153, 1171, 1606, 1611], "ζ = 1/4*": [31, 38, 49, 63, 63, 65, 68, 74, 77, 79, 84, 87, 91, 95, 98, 104, 109, 110, 114, 127, 128, 131, 142, 145, 148, 149, 150, 156, 158, 169, 181, 182, 191, 197, 210, 217, 232, 239, 242, 260, 269, 277, 280, 282, 294, 299, 301, 308, 334, 335, 349, 368, 415, 416, 419, 433, 518, 519, 523, 530, 537, 542, 545, 547, 579, 584, 589, 592, 641, 654, 660, 662, 927, 929, 936, 943, 985, 985, 997, 1035, 1057, 1063, 1092, 1096, 1126, 1144, 1152, 1160, 1607, 1610], "ζ = 1/2": [53, 53, 58, 58, 65, 65, 69, 69, 80, 80, 92, 92, 93, 93, 101, 101, 113, 113, 117, 117, 133, 133, 146, 146, 148, 148, 155, 155, 159, 159, 183, 183, 207, 207, 211, 211, 227, 227, 241, 241, 274, 274, 283, 283, 296, 296, 302, 302, 335, 335, 360, 360, 417, 417, 424, 424, 519, 519, 529, 529, 539, 539, 544, 544, 581, 581, 591, 591, 647, 647, 663, 663, 927, 927, 940, 940, 985, 985, 1013, 1013, 1060, 1060, 1103, 1103, 1136, 1136, 1151, 1151, 1608, 1608]}}, "density_of_states": {"bin_width_cm-1": 100, "percent_of_modes": [16, 21, 13, 7, 4, 13, 4, 0, 0, 7, 6, 5, 0, 0, 0, 0, 2]}, "mean_frequency_cm-1": 441, "mean_frequency_by_element_cm-1": {"Ca": 207, "Zn": 185, "P": 643, "O": 476}, "debye_temperature_of_the_mean_frequency_K": 846, "widest_gap_cm-1": 435, "branch_groups": [{"branches": 52, "range_cm-1": [0, 375], "kinetic_energy_percent": {"O": 59, "Zn": 22, "Ca": 11}}, {"branches": 4, "range_cm-1": [409, 436], "kinetic_energy_percent": {"O": 83}}, {"branches": 8, "range_cm-1": [510, 552], "kinetic_energy_percent": {"O": 81, "P": 16}}, {"branches": 4, "range_cm-1": [578, 598], "kinetic_energy_percent": {"O": 76, "P": 21}}, {"branches": 4, "range_cm-1": [632, 664], "kinetic_energy_percent": {"O": 79, "P": 18}}, {"branches": 4, "range_cm-1": [926, 961], "kinetic_energy_percent": {"O": 79, "P": 20}}, {"branches": 12, "range_cm-1": [982, 1171], "kinetic_energy_percent": {"O": 66, "P": 34}}, {"branches": 2, "range_cm-1": [1606, 1611], "kinetic_energy_percent": {"O": 100}}], "zero_point_energy_meV_per_atom": 82.1, "vibrational_free_energy_meV_per_atom": {"50 K": 82, "100 K": 79, "200 K": 67, "298 K": 48, "600 K": -43, "1000 K": -216}, "vibrational_entropy_J_per_K_mol_atoms": {"50 K": 2.5, "100 K": 7.2, "200 K": 15.3, "298 K": 21.7, "600 K": 35.5, "1000 K": 47.2}, "isochoric_heat_capacity_J_per_K_mol_atoms": {"50 K": 4.6, "100 K": 9.2, "200 K": 14.4, "298 K": 17.4, "600 K": 21.9, "1000 K": 23.6}, "isochoric_specific_heat_at_298_K_J_per_g_K": 0.666, "mean_on_site_force_constant_N_per_m": {"Ca": 122, "Zn": 188, "P": 1023, "O": 361}, "rms_displacement_along_one_axis_at_298_K_Å": {"Ca": 0.105, "Zn": 0.106, "P": 0.092, "O": 0.157}, "rms_displacement_along_one_axis_at_0_K_Å": {"Ca": 0.051, "Zn": 0.046, "P": 0.043, "O": 0.073}, "rms_displacement_by_axis_at_298_K_Å": {"Ca": {"a": 0.112, "b": 0.107, "c": 0.095}, "Zn": {"a": 0.113, "b": 0.11, "c": 0.093}, "P": {"a": 0.09, "b": 0.099, "c": 0.091}, "O": {"a": 0.145, "b": 0.157, "c": 0.17}}}, "structure": {"cell": {"a": 17.415, "b": 7.445, "c": 6.649, "beta": 109.12}, "sites": [["Ca", "4e", 0, 0.1209, 0.25], ["Zn", "8f", 0.2132, 0.4906, 0.4694], ["P", "8f", 0.1489, 0.1777, 0.6705], ["O", "8f", 0.0221, 0.4388, 0.0417], ["O", "8f", 0.0737, 0.0585, 0.6099], ["O", "8f", 0.1447, 0.2833, 0.4662], ["O", "8f", 0.1519, 0.2983, 0.857], ["O", "8f", 0.2275, 0.0576, 0.7322]], "relaxed_in": "r²SCAN", "starting_structure": "a calculated one from the Alexandria database"}, "ground_state": {"method": "r²SCAN", "program": "dft", "energy_above_hull_meV_per_atom": 36, "magnetic_order": "antiferromagnetic"}, "notes_on_the_results": {"notes": ["The optical frequencies at Γ are without the shift of the longitudinal modes, which takes none above the highest.", "The zone's boundary is listed only where a wave doubles the cell. The softest mode there has 37% of its kinetic energy on O, 37% on Zn and 19% on P, and moves the atoms mostly along b.", "The forces are those of its calculated antiferromagnetic order at 0 K."]}, "run_times": {"this_property": ["r²SCAN single point, 208 runs (spin-polarised): from 17 s (30 atoms, 72 k-points) to 4.8 min (60 atoms, 36 k-points) on 16 vCPUs, summing to 4.3 h.", "PBEsol single point, 2 runs (30 atoms, spin-polarised): 12 s (24 k-points) and 50 s (84 k-points) on 16 vCPUs (Intel Xeon).", "PBEsol relaxation (30 atoms, 24 k-points, spin-polarised, 7 steps): 11 s on 16 vCPUs (AMD EPYC).", "PBEsol single point with band energies, 3 runs (30 atoms, 84 k-points, spin-polarised): from 20 s (bands at 45 k-points) to 67 s (bands at 99 k-points) on 16 vCPUs, summing to 2.0 min.", "PBEsol DFPT permittivity and Born charges with their ground state (30 atoms, 60 k-points, further k-points of its own for the field's response, spin-polarised): 59 s on 16 vCPUs (AMD EPYC).", "phonopy, phonon spectrum and thermal properties from given force constants (30 atoms): 15 s on 4 vCPUs (AMD EPYC).", "phonopy, phonon density of states from given force constants (30 atoms): 9 s on 4 vCPUs (AMD EPYC).", "phonopy, phonon dispersion from given force constants (30 atoms): 2 s on 4 vCPUs (AMD EPYC).", "Together these used 69 vCPU-hours."]}}